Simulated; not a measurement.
{"formula": "Fe3Ge2", "space_group": "R-3m", "property": "surface energy and work function", "of": {"face": "(0 0 0 1)", "terminations": ["2 Ge, with 3 Fe at 2.03 Å beneath it as cut", "3 Fe, with Ge at 0.17 Å beneath it as cut"]}, "method": {"name": "r²SCAN on a slab", "program": "dft", "known_error": "In our r²SCAN tests on four faces of Fe and Ni, work functions were 0.25 to 1.0 eV too low, and Fe's mean surface energy matched measurement; other magnets' are untested."}, "notes": ["The slab was started in the crystal's magnetic order, and no other was tried at the face.", "The surface stress is rough: in our test on one face of a metal, it went from 0.8 to 1.9 N/m with the mesh and the thickness.", "The moments are sizes, for each element's outermost atoms, however deep those lie. Each is within a sphere whose radius is about 0.4 of its atom's shortest bond, so a change in that bond at the face changes the value by that alone.", "The cut breaks 27.6 Fe–Ge (2.49 to 2.50 Å) bonds per nm², for the two new faces together.", "The slab's two sides differ, so its energy and stress are their means, and any pair of numbers is in the order of the terminations.", "The slab is bare and stoichiometric. A learned potential (PET-OMat) chose its cut and starting positions, from which r²SCAN relaxed it, with its middle held. A reconstruction may have been missed, and no other thickness was tried.", "The remaining notes are on the crystal's structure and ground state.", "r²SCAN puts the magnetic metals Cr, Fe and Co too low in energy beside many of their compounds, so one that has been made can seem unstable, most of all where that element is among its competing phases.", "r²SCAN can give a metal moments that are too large, or that the real one lacks, and can choose the wrong order."], "values": {"mean_surface_energy_J_per_m2": 1.4, "work_function_eV": [5.08, 4.63], "mean_tensile_surface_stress_averaged_over_directions_N_per_m": 1.7, "outer_atoms_move_out_from_slab_middle_A": [{"Ge": 0.07}, {"Fe": -0.14}], "moment_within_spheres_of_topmost_atoms_μB": [{"Fe": 2.45}, {"Fe": 2.77}], "their_moment_within_spheres_in_the_crystal_μB": [{"Fe": 2.46}, {"Fe": 2.46}]}, "structure": {"cell": {"a": 5.009, "c": 19.053}, "sites": [["Fe", "18h", 0.1649, 0.8351, 0.4398], ["Ge", "6c", 0, 0, 0.1153], ["Ge", "6c", 0, 0, 0.3325]], "relaxed_in": "r²SCAN", "starting_structure": "a guess, made by putting other elements into another crystal's structure, and relaxing or resizing it with learned potentials", "slab": {"atoms": 20, "thickness_A": 12.7, "surface_cell": {"a": 5.01, "b": 5.01, "gamma": 120.0}}}, "ground_state": {"method": "r²SCAN", "program": "dft", "energy_above_hull_meV_per_atom": 24, "magnetic_order": "antiferromagnetic"}, "run_times": {"this_property": ["The learned potential PET-OMat, first guess at the structure, which DFT may not use (20 atoms): 7 s on 4 vCPUs (AMD EPYC).", "The learned potential PET-OMat, screening and relaxations of candidate slabs, 3 runs (at most 96 atoms): from 45 s (1 face) to 1.9 min (7 faces) on 16 vCPUs (AMD EPYC), summing to 3.5 min.", "r²SCAN relaxation in a fixed cell, 3 runs (spin-polarised, cell with vacuum): from 35 s (20 atoms, 64 k-points, 4 steps) to 3.5 min (60 atoms, 24 k-points, 5 steps) on 16 vCPUs (AMD EPYC), summing to 6.5 min.", "r²SCAN single point, 6 runs (spin-polarised): from 16 s (20 atoms, 121 k-points, cell with vacuum) to 2.7 min (60 atoms, 44 k-points, cell with vacuum) on 16 vCPUs (AMD EPYC), summing to 9.0 min.", "Together these used 5.1 vCPU-hours.", "These runs were for 3 cuts of its faces together."]}}